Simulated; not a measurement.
{"formula": "RaCaBr4", "space_group": "P2/c", "property": "spin–orbit splittings at the band edges", "method": {"name": "r²SCAN with spin–orbit coupling", "program": "dft", "known_error": "In our tests on 11 semiconductors with no atom heavier than tellurium, r²SCAN's split-off energies were typically 5% under the measured ones (in Carrier and Wei, arXiv:cond-mat/0403409), while its gaps are usually too narrow, and its spin splittings have had only one test against measurement (Sakano et al., arXiv:1205.3005)."}, "notes": ["The bands, and so the gap, were made self-consistent with spin–orbit coupling, with no atom moved.", "The crystal has an inversion, which with time reversal keeps every level twofold, so no band's spins are split.", "The remaining notes are on the crystal's structure and ground state.", "Nearly all the compounds of Ra from which the hull is built are copies of like elements' compounds, so a missing competing phase is likelier than usual.", "The gap of a halide in r²SCAN+rVV10 is typically 25 to 35% too narrow, by our tests.", "With spin–orbit coupling a gap in r²SCAN+rVV10 is usually too narrow, so it needn't be nearer the real one than the gap without."], "values": {"r²SCAN_gap_without_the_coupling_eV": 5.02, "r²SCAN_gap_with_the_coupling_eV": 4.89, "valence_top_at": "Γ", "conduction_bottom_at": "Γ", "valence_spin_splitting_meV": 0, "valence_spin_splitting_coefficient_α_eV_Å": 0, "conduction_spin_splitting_meV": 0, "conduction_spin_splitting_coefficient_α_eV_Å": 0}, "structure": {"cell": {"a": 7.437, "b": 7.703, "c": 7.717, "beta": 100.35}, "sites": [["Ra", "2e", 0, 0.2321, 0.25], ["Ca", "2f", 0.5, 0.6678, 0.25], ["Br", "4g", 0.2595, 0.4399, 0.9917], ["Br", "4g", 0.2582, 0.0677, 0.6027]], "relaxed_in": "r²SCAN+rVV10", "starting_structure": "a guess, made by putting other elements into another crystal's structure, with its cell estimated from like compounds, by learned potentials and a fit to DFT's volumes"}, "ground_state": {"method": "r²SCAN+rVV10", "program": "dft", "energy_above_hull_meV_per_atom": 31, "magnetic_order": "none"}, "notes_on_the_results": {"notes": ["Without the coupling, neither edge is a threefold level that lies clear of the other bands, so no split-off energy is given."]}, "run_times": {"this_property": ["r²SCAN single point, 2 runs (12 atoms): 8 s (3×3×3 k-mesh) and 53 s (90 k-points) on 4 vCPUs.", "r²SCAN single point with band energies (12 atoms, 3×3×3 k-mesh, bands at 80 k-points): 9 s on 16 vCPUs (AMD EPYC).", "r²SCAN single point with band energies (12 atoms, 3×3×3 k-mesh, bands at 5 k-points): 25 s on 4 vCPUs (Intel Xeon).", "r²SCAN+SOC single point with band energies (12 atoms, 3×3×3 k-mesh, with a search for the band edges over many further k-points): 6.8 min on 16 vCPUs (Intel Xeon).", "Together these used 2.0 vCPU-hours."]}}